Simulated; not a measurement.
{"formula": "CaNi(SeO4)2", "space_group": "R-3", "property": "relaxed structure and formation energy", "method": {"name": "r²SCAN+U (U = 2.4 eV on Ni)", "program": "dft", "known_error": "On oxides and halides with a U in our tests, it missed measured formation enthalpies by 0.03 eV per atom and volumes by 1% on average. Its competing phases and elements may have used one too. Put on one zero, their energies agreed within 0.13 meV per atom in nine of ten, but about one magnetic run in fifty ended in another state."}, "notes": ["A learned potential took the relaxation's first steps, and DFT finished it. No distortion of lower symmetry was looked for, except any that an order of spins or orbitals brings, so the crystal may be unstable against one.", "The hull is built from a list of measured and predicted phases of these elements, in the same method. Most of those were relaxed by a learned potential and then loosely by DFT, which in a few left the potential's cell as it was.", "The energies of the metals with a U, and of O₂, F₂ and Cl₂, each have a shift that is fitted to measured formation enthalpies.", "A label such as O1 counts that element's sites, in the structure's order.", "The formation energy is relative to fcc Ca, Ni's fitted energy, trigonal Se and O₂'s fitted energy.", "Our list of phases has no other structure of this formula, so none was compared.", "In our tests on oxides of divalent Mn or Ni, the gap in r²SCAN with a U was mostly too narrow, by up to 1.8 eV.", "r²SCAN+U can choose the wrong magnetic order, or give one to a crystal that really has none."], "caution": "Some of these results are doubtful; see the notes after them.", "values": {"formation_energy_eV_per_atom": -1.359, "energy_above_hull_meV_per_atom": 91, "band_gap_eV": 3.81, "gap_is_direct": false, "least_direct_gap_eV": 4.12, "density_g_per_cm3": 4.42, "volume_Å3_per_atom": 12.04, "magnetic_order": "ferromagnetic", "kind_of_order_is_decided_in_this_method": false, "net_moment_μB_per_formula_unit": 2.0, "dimensions_of_bonding": 3, "is_polar": false, "nearest_neighbours_Å": {"Se–O": 1.65, "Ni–O": 2.07, "Ca–O": 2.8}, "neighbours": {"Ca": "12 O (6 at 2.80 and 6 at 2.82 Å) [CaO₁₂ cuboctahedron]", "Ni": "6 O at 2.07 Å [NiO₆ octahedron]", "Se": "4 O at 1.65 Å [SeO₄ tetrahedron, angles 106 to 113°]", "O1": "1 Se at 1.65 Å and 3 Ca at 2.82 Å", "O2": "1 Se at 1.65 Å, 1 Ni at 2.07 Å (Se–O–Ni 123°) and 1 Ca at 2.80 Å"}, "lowest_mixture_of_other_formulas": [{"formula": "CaSeO4", "space_group": "Cmce", "share_of_atoms": 0.5, "formation_energy_eV_per_atom": -1.914, "structure_is_from": "the Materials Project"}, {"formula": "NiSeO4", "space_group": "Cmcm", "share_of_atoms": 0.5, "formation_energy_eV_per_atom": -0.986, "structure_is_from": "the Materials Project"}], "energy_above_that_mixture_meV_per_atom": 91}, "structure": {"cell": {"a": 4.87, "c": 21.099}, "sites": [["Ca", "3a", 0, 0, 0], ["Ni", "3b", 0, 0, 0.5], ["Se", "6c", 0, 0, 0.2465], ["O", "6c", 0, 0, 0.3246], ["O", "18f", 0.0046, 0.3282, 0.7748]], "relaxed_in": "r²SCAN+U (U = 2.4 eV on Ni)", "before_relaxation": {"source": "a calculated one from the Alexandria database", "space_group": "R-3", "cell": {"a": 4.935, "c": 21.582}, "sites": [["Ca", "3a", 0, 0, 0], ["Ni", "3b", 0, 0, 0.5], ["Se", "6c", 0, 0, 0.2461], ["O", "6c", 0, 0, 0.3237], ["O", "18f", 0.0024, 0.3286, 0.7749]]}}, "notes_on_the_results": {"notes": ["The lowest orders that were compared lie within 1 meV per magnetic atom of each other, so in this method the crystal would order only below about 10 K, if at all, unless other pairs of spins couple more strongly.", "Through its 12 O, Ca shares edges with 6 Ca and 6 Se, and corners with 6 Ni. Through its 6 O, Ni shares corners with 6 Ca and 6 Se. Through its 4 O, Se shares edges with 3 Ca, and corners with 3 Ni.", "The magnetic order is undecided, since the lowest states are too close to rank with confidence.", "The gap depends on the order: in r²SCAN+U and on the same k-points, another state, with opposed spins and no net moment, has a gap that is 0.06 eV wider.", "Occupations of the d shells' natural orbitals, out of 1 for each spin, with U = 2.4 eV on Ni: Ni, majority 1.00 × 3, 0.99 × 2 and minority 1.00, 0.99 × 2, 0.12 × 2.", "The band gap is indirect, from the zone-boundary point k = (0.5, 0, 0.5) to Γ. Both edges of the gap belong to the majority spin. The least direct gap within one spin lies at Γ. Here k is in the reciprocal axes of the conventional cell."]}, "run_times": {"relaxation_and_ground_state": ["The learned potential PET-OMat, first guess at the structure, which DFT may not use (12 atoms): 10 s on 4 vCPUs (Intel Xeon).", "r²SCAN+U single point, 7 runs: from 8 s (12 atoms, 108 k-points, spin-polarised, light settings) to 14 s (24 atoms, 49 k-points, spin-polarised, light settings) on 4 vCPUs (AMD EPYC), summing to 78 s.", "r²SCAN+U single point, 4 runs (spin-polarised): from 7 s (12 atoms, 256 k-points) to 15 s (24 atoms, 128 k-points) on 16 vCPUs (AMD EPYC), summing to 45 s.", "r²SCAN+U relaxation (12 atoms, 81 k-points, spin-polarised, 7 steps): 12 s on 16 vCPUs (AMD EPYC).", "r²SCAN+U single point with band energies, 2 runs (12 atoms, 256 k-points, spin-polarised): 9 s (bands at 12 k-points) and 15 s (bands at 68 k-points) on 16 vCPUs (AMD EPYC).", "Together these used 27 vCPU-minutes."]}}